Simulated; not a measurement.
{"series": "Re on B's site in different crystals", "what_changes": "the host, in order of its band gap", "about": "These values are gathered from the members' own records, and the series may have further members that aren't given here. A pair of members is compared in the methods that have both. The methods disagree on it if two put it in opposite orders, each by more than any stated margin, and it's otherwise too close to tell if one is within that margin. Signs are counted likewise. A percentage is null where the mean size is within the margin. Agreement between methods doesn't show that they're right.", "quantities": [{"quantity": "the donor level, at which it stops being positive, in eV below the conduction-band bottom", "methods_and_checks": ["Each member is one guest atom in a supercell at one k-point, corrected for the cell's size, and usually by a larger cell in r²SCAN, which in narrow gaps has four. With VASP its structures were searched for in PBEsol and relaxed in r²SCAN, with rVV10 where that is named. The hybrids HSE06 and DD-RSH-CAM, in our DFT code, start mainly from those and from each other's, and r²SCAN's levels are set against HSE06's band edges, so the three aren't independent. Spin–orbit coupling is left out. Where an element has several sites, members may be on different ones. A value that isn't settled is left out, and the members' own records have further doubts. On 104 measured levels r²SCAN was 14% of the gap off on average, which passed our mark. It missed on 3d metals on a site and in Ge. On 105 measured levels HSE06 was 13% of the gap off on average, which passed our mark. It missed on 3d metals on a site, on interstitials and in Ge. On 98 measured levels DD-RSH-CAM was 16% of the gap off on average, which passed our mark. It missed on 3d metals on a site, on interstitials, in Ge, on single acceptors, on interstitial hydrogen and on 3d metals. The tests of the method as it's run here weren't blind: the calculation, and our rules for which values count, were refined after results on those cases had been seen, though nothing was fitted to them. In earlier blind tests against measurement, all three passed our mark on hydrogen and missed it on single donors, and r²SCAN passed it on 3d metals and missed it on single acceptors. A level in the gap is never negative, so the tally of signs says nothing here."], "members": [{"member": "BAs (F-43m)", "note": "None was found in each method."}, {"member": "BP (F-43m)", "r²SCAN": 1.82, "HSE06": 1.93, "DD-RSH-CAM": 1.91}, {"member": "Al7BN8 (Cm)", "r²SCAN": 2.1, "HSE06": 2.18, "DD-RSH-CAM": 2.49}, {"member": "BN (P6_3/mmc)", "r²SCAN+rVV10": 3.24, "HSE06": 3.24, "DD-RSH-CAM": 3.71}], "agreement": {"margin": 0.05, "all methods": {"on_each_member's_sign": {"agree": 3, "disagree": 0}, "on_each_pair's_order": {"agree": 3, "disagree": 0}}, "DD-RSH-CAM against HSE06": {"on_each_member's_sign": {"agree": 3, "disagree": 0}, "on_each_pair's_order": {"agree": 3, "disagree": 0}, "mean_difference": 0.253, "mean_absolute_difference_as_percent_of_the_mean_size": 10.9, "mean_absolute_difference_in_changes_between_members_as_percent_of_their_mean_size": 37.4}, "r²SCAN against HSE06": {"on_each_member's_sign": {"agree": 2, "disagree": 0}, "on_each_pair's_order": {"agree": 1, "disagree": 0}, "mean_difference": -0.095, "mean_absolute_difference_as_percent_of_the_mean_size": 4.6, "mean_absolute_difference_in_changes_between_members_as_percent_of_their_mean_size": 12.0}}}, {"quantity": "the acceptor level, at which it turns negative, in eV above the valence-band top", "methods_and_checks": ["Each member is one guest atom in a supercell at one k-point, corrected for the cell's size, and usually by a larger cell in r²SCAN, which in narrow gaps has four. With VASP its structures were searched for in PBEsol and relaxed in r²SCAN, with rVV10 where that is named. The hybrids HSE06 and DD-RSH-CAM, in our DFT code, start mainly from those and from each other's, and r²SCAN's levels are set against HSE06's band edges, so the three aren't independent. Spin–orbit coupling is left out. Where an element has several sites, members may be on different ones. A value that isn't settled is left out, and the members' own records have further doubts. On 104 measured levels r²SCAN was 14% of the gap off on average, which passed our mark. It missed on 3d metals on a site and in Ge. On 105 measured levels HSE06 was 13% of the gap off on average, which passed our mark. It missed on 3d metals on a site, on interstitials and in Ge. On 98 measured levels DD-RSH-CAM was 16% of the gap off on average, which passed our mark. It missed on 3d metals on a site, on interstitials, in Ge, on single acceptors, on interstitial hydrogen and on 3d metals. The tests of the method as it's run here weren't blind: the calculation, and our rules for which values count, were refined after results on those cases had been seen, though nothing was fitted to them. In earlier blind tests against measurement, all three passed our mark on hydrogen and missed it on single donors, and r²SCAN passed it on 3d metals and missed it on single acceptors. A level in the gap is never negative, so the tally of signs says nothing here."], "members": [{"member": "BAs (F-43m)", "note": "None was found in each method."}, {"member": "BP (F-43m)", "note": "None was found in each method."}, {"member": "Al7BN8 (Cm)", "r²SCAN": 4.07, "HSE06": 3.96, "DD-RSH-CAM": 4.41}, {"member": "BN (P6_3/mmc)", "r²SCAN+rVV10": 3.98, "HSE06": 3.96, "DD-RSH-CAM": 4.71}], "agreement": {"margin": 0.05, "all methods": {"on_each_member's_sign": {"agree": 2, "disagree": 0}, "on_each_pair's_order": {"agree": 0, "disagree": 0, "too_close_to_tell": 1}}, "DD-RSH-CAM against HSE06": {"on_each_member's_sign": {"agree": 2, "disagree": 0}, "on_each_pair's_order": {"agree": 0, "disagree": 0, "too_close_to_tell": 1}, "mean_difference": 0.6, "mean_absolute_difference_as_percent_of_the_mean_size": 15.2, "mean_absolute_difference_in_changes_between_members_as_percent_of_their_mean_size": null}}}, {"quantity": "formation energy from the elements at 0 K, with the Fermi level in mid-gap, in eV", "methods_and_checks": ["The guest comes from its element at 0 K, and any atom that it replaces returns to its own, so no compound limits their chemical potentials. The Fermi level is in the middle of HSE06's gap, and each method has its own lowest charge there. The elements have r²SCAN's structures and magnetic orders in each method, but for weak moments and moves worth under 0.05 eV, and any change that r²SCAN found in a larger supercell is added in each. Unless it's noted otherwise, the r²SCAN and rev-vdW-DF2 values are VASP's, shifted by our DFT code's difference from it on single points in r²SCAN. The HSE06 value comes from the same code and supercells as its levels, with no dispersion forces. The rev-vdW-DF2 value comes from single points in VASP on r²SCAN's structures and spins, at each charge within 0.5 eV of the lowest in r²SCAN. HSE06's and rev-vdW-DF2's formation energies haven't been checked against measurements."], "members": [{"member": "BAs (F-43m)", "note": "HSE06's value rests on elemental Re, and a hybrid is poorly suited to a metal with partly filled d bands.", "r²SCAN": 4.13, "HSE06": 4.11, "rev-vdW-DF2": 4.4}, {"member": "BP (F-43m)", "note": "HSE06's value rests on elemental Re, and a hybrid is poorly suited to a metal with partly filled d bands.", "r²SCAN": 4.16, "HSE06": 4.17, "rev-vdW-DF2": 4.35}, {"member": "Al7BN8 (Cm)", "note": "HSE06's value rests on elemental Re, and a hybrid is poorly suited to a metal with partly filled d bands.", "r²SCAN": 3.53, "HSE06": 3.44, "rev-vdW-DF2": 3.99}, {"member": "BN (P6_3/mmc)", "note": "HSE06's value rests on elemental Re, and a hybrid is poorly suited to a metal with partly filled d bands.", "r²SCAN+rVV10": 8.29, "HSE06": 8.3, "rev-vdW-DF2": 8.16}], "agreement": {"margin": 0.1, "all methods": {"on_each_member's_sign": {"agree": 4, "disagree": 0}, "on_each_pair's_order": {"agree": 5, "disagree": 0, "too_close_to_tell": 1}}, "rev-vdW-DF2 against HSE06": {"on_each_member's_sign": {"agree": 4, "disagree": 0}, "on_each_pair's_order": {"agree": 5, "disagree": 0, "too_close_to_tell": 1}, "mean_difference": 0.22, "mean_absolute_difference_as_percent_of_the_mean_size": 5.8, "mean_absolute_difference_in_changes_between_members_as_percent_of_their_mean_size": 14.9}, "r²SCAN against HSE06": {"on_each_member's_sign": {"agree": 3, "disagree": 0}, "on_each_pair's_order": {"agree": 2, "disagree": 0, "too_close_to_tell": 1}, "mean_difference": 0.0333, "mean_absolute_difference_as_percent_of_the_mean_size": 1.0, "mean_absolute_difference_in_changes_between_members_as_percent_of_their_mean_size": 13.7}}}]}